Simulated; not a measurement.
{"formula": "Au5AlSn", "space_group": "C2/c", "property": "Bader charges", "method": {"name": "r²SCAN, with Bader's analysis of the density", "program": "our DFT code", "known_error": "In our tests on over 100 crystals, our DFT code's and VASP's mean charges of an element differed by 0.01 e in the median, and by about 0.3 e at most, in perchlorates, where our DFT code's match a calculation with all the electrons."}, "notes": ["Sites are numbered by element in the order of the structure's list, and are given only where an element's atoms differ by 0.05 e or more.", "A Bader charge is not an oxidation state: in a salt it's usually smaller, and in an alloy it also counts how the atoms share the space.", "Our own script averages the atoms' charges, and gives any maximum of the density on a bond between two like atoms of a non-metal or metalloid to those atoms.", "Electrons between the atoms, as in an electride, count as an atom's unless the density has a maximum there.", "The values leave out spin–orbit coupling."], "values": {"mean_charges_e": {"Au": -0.56, "Al": 1.99, "Sn": 0.83}, "charges_of_unlike_sites_e": {"Au1": -0.3, "Au2": -0.78, "Au3": -0.48}, "mean_basin_volumes_Å3": {"Au": 22.3, "Al": 7.0, "Sn": 19.1}}, "structure": {"cell": {"a": 6.676, "b": 12.338, "c": 6.821, "beta": 101.54}, "sites": [["Au", "4e", 0, 0.1715, 0.25], ["Au", "8f", 0.1163, 0.3703, 0.9432], ["Au", "8f", 0.1854, 0.1837, 0.669], ["Al", "4e", 0, 0.452, 0.25], ["Sn", "4a", 0, 0, 0]], "relaxed_in": "r²SCAN", "starting_structure": "a calculated one from the Alexandria database"}, "ground_state": {"method": "r²SCAN", "program": "our DFT code", "energy_above_hull_meV_per_atom": 91, "magnetic_order": "none"}, "run_times": {"this_property": ["Our DFT code, r²SCAN single point with Bader charges (14 atoms, 320 k-points): 46 s on 16 vCPUs (Intel Xeon)."]}}